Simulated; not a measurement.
{"subject": "A step of wet etching: the Ti–N bond of Ti(OH)₃–NHTi(OH)₃, attacked in water by OH⁻, with 3 further water molecules", "context": "The cluster is a free molecule that stands for one site of the oxidised surface of a nitride of Ti, with no lattice to hold it. A metal starts with at most four neighbours here, fewer than it has in many solids, and so may react far more easily than its film. Its levels include its uptake of water, which is taken to be fast, so they aren't like for like with a nonmetal's. It can take up only the case's own few waters, which it shares with any second metal, so it may still have too few. The etchant is met in TMAH, KOH and ammonia baths. Clusters and etchants are crossed systematically, so this needn't be a workable etch, and one step's rate isn't a film's etch rate.", "cluster_smiles": "[OH][Ti]([OH])([OH])[NH:2][Ti:1]([OH])([OH])[OH]", "etchant_smiles": "[OH-:3]", "numbered_atoms": "1 is the centre, 2 leaves it, and 3 or an atom like it attacks. Protons on N, O, S and halogens are free to move, so the names are of the starting forms.", "total_charge": -1, "method": {"search": "A learned potential (OrbMol-v2), with a correction for the solvent that we fitted to DFT, searched at random for the complexes, intermediates and saddles, with protons passing directly or by way of the other molecules. It kept only paths on which the named etchant breaks the named bond, though a water may bind the centre too, and which leave the cluster's other bonds whole. So an attack by another of the molecules, on another bond or on a capping group may be faster. It also left out structures with a further bridge to a metal, which can be much lower. Most of that search ran on a quicker network that we taught to copy the potential, which then refined the lowest. A second search tried more of the waters on each metal, and other ways of sharing them and their protons, at the minima and saddles of the likelier paths, and a third did so again at those that then seemed to decide the barrier. DFT converged those that seemed clearly lower, and ωB97M-V chose among them. B3LYP-D4 binds each of a metal's ligands about 10 kJ/mol more weakly than ωB97M-V. That, and its liking for H₃O⁺, were then allowed for in choosing those forms, the paths and the side wells. All structures are closed shells, so no path by way of radicals, or of the solid's own electrons and holes, was searched.", "structures_and_vibrations": "B3LYP-D4 in PySCF, in a C-PCM continuum of water with SMD's radii (but at least 2 Å for metals), then converged the lowest candidates, followed each saddle downhill to both its ends by relaxations in short steps, and gave the vibrations, by differences of its forces. Its basis is def2-SVP on H to F, and def2-TZVP on heavier atoms without the main groups' f functions, with diffuse functions on N, chalcogens and halogens. Every structure, vibration and energy here is from DFT or beyond. ", "energies": "Final energies are single points by PySCF, in the def2-TZVPD basis with density fitting, in SMD's continuum of water at 25 °C, with SMD18's radii for Br and I and at least 2 Å for each metal. Elements past Kr have def2's scalar-relativistic core potentials, and there is no other relativity, no spin–orbit coupling and no counterpoise correction. The second continuum is C-PCM, with 1.2 times the van der Waals radii (1.32 Å for H, and at least 2.4 Å for metals) and no surface tensions. The values in a vacuum are on the same structures. There most ions with two or more negative charges don't bind their last electrons, which only the basis holds in. CCSD(T) is a composite estimate of its basis limit in a vacuum, with ωB97M-V's solvation energy added: Hartree–Fock in quadruple zeta, MP2's correlation extrapolated from triple and quadruple zeta (both by PySCF), and Psi4's DLPNO-CCSD(T) less its local MP2 in triple zeta, with its normal cut-offs, but for a tight one on pairs and looser ones on triples. The bases are jun-cc-pV(n+d)Z for H, B to F and Al to Cl, cc-pwCVnZ for the d block, and aug-cc-pwCVnZ less its highest diffuse shell for the heavier p block, with core potentials from Cu on. The d block's outer cores and the heavier p block's d shells are correlated, and other cores are frozen. On 14 small reactions of ours, the local approximation was 0.014 eV (0.6% of their mean size) from canonical CCSD(T) on average, and at most 0.04 eV (3%), and bound every complex a little too weakly.", "charges_and_bond_orders": "Charges, Wiberg's bond orders (both in intrinsic atomic orbitals) and frontier levels are ωB97M-V's in SMD. Atoms are numbered by their lines in that point's own structure, and angles are in degrees.", "free_energies": "A free energy adds to each method's energy the zero-point and thermal terms of a rigid rotor and harmonic oscillator, with Grimme's free-rotor entropy for soft modes, at 1 mol/L. Each state is the lowest arrangement that was found for it, with no symmetry number or entropy of conformers, so values are for one bond. Changes of conformer and of hydrogen bonds, the moves of protons away from an intermediate's centre or within the reactants' and products' complexes, and a metal's uptake of water are all taken to be fast.", "barriers_and_rates": "The barrier is the largest rise in free energy along the path, from the separate reactants, their complex, or any intermediate that is reached before that rise's top. B3LYP-D4, with estimated thermal terms, judges which minima off the path are so reached. But where such a minimum seemed deep enough to raise the barrier, and its way in lay within about 30 kJ/mol of that top, ωB97M-V at 25 °C settles it for all methods. Every method's barrier is along the path that is lowest by ωB97M-V, which needn't be its own lowest. Rates are Eyring's, with no tunnelling or recrossing. The continuum is that of pure water at 25 °C at every temperature, which is a rough stand-in for a hot or concentrated bath, and its own entropy is counted in the energy. Bringing molecules together costs a gas's entropy here, so a barrier from the separate reactants probably grows too fast with temperature, by roughly 15 kJ/mol in 100 K, and these rates give no reliable activation energy."}, "known_errors": "These calculations missed their check against measurements, in every method. On 31 measured rates of molecules in water, ωB97M-V's barriers are 13 kJ/mol (17%) off on average, which is over a hundredfold in rate. It orders 49 of 53 clearly different pairs of molecules' rates rightly, but its differences are about as far off as the measured ones are large. Against 19 etch rates of Si, Ge and their compounds, each taken as one site's barrier, it's 27 kJ/mol (30%) off, and orders only 16 of 21 clear pairs rightly, so it doesn't predict selectivities. Its 22 activation energies are 30 kJ/mol (51%) too low on average. No molecule tested an oxidation, fluoride's attack on Si, or any bond of Si or Ge but Si–O, and nothing tested HfO₂, ZrO₂, a low-k film or any III–V compound but AlN. For metals, ωB97M-V's barriers are 15 kJ/mol (29%) too low on average for eight exchanges on dissolved Al and Ga. Against nine etch rates of metals' oxides they are 44 (54%) too low, and order only 8 of 14 clear pairs rightly. Water's own path also runs in such a bath, so a barrier above water's doesn't mean that this etchant slows the step. In our own tests, three new searches in place of the one, with an earlier and less thorough way of following them up, moved 102 barriers by 4 kJ/mol (6%) on average, 13 of them by over 10, and by at most 26. Converging and vibrating the structures again in a triple-zeta basis on every atom moved 21 smaller cases' barriers by 1.2 kJ/mol (1.4%) on average, and by at most 4. The forces leave out the grid's response. Adding it, on a finer grid, moved 34 structures' free energies by 0.3 kJ/mol on average (0.4% of a typical barrier), and by at most 3.", "separate_reactants": {"about": "The zero of every level is the cluster alone at 1 mol/L, and the etchant together with its waters at 1 mol/L, each in the continuum. The cluster's form has NH₂(Ti)(Ti) and O(Ti) in place of the named form's NH(Ti)(Ti) and OH(Ti), since none was found that is clearly lower by ωB97M-V. Its metal has taken up no more water there, so the other levels include any that it then binds.", "cluster": {"centre": "Ti6", "centre's_charge": 1.41, "centre's_neighbours": [{"atoms": "Ti6–N5", "group": "NH₂(Ti), which leaves", "length_ang": 2.113, "bond_order": 0.47, "charge": -0.95, "hydrogen_bonds_accepted": 0}, {"atoms": "Ti6–O7", "group": "OH", "length_ang": 1.856, "bond_order": 0.87, "charge": -0.85, "hydrogen_bonds_accepted": 0, "angle_from_the_leaving_atom": 108}, {"atoms": "Ti6–O8", "group": "O", "length_ang": 1.656, "bond_order": 1.83, "charge": -0.77, "hydrogen_bonds_accepted": 0, "angle_from_the_leaving_atom": 107}, {"atoms": "Ti6–O9", "group": "OH", "length_ang": 1.886, "bond_order": 0.77, "charge": -0.84, "hydrogen_bonds_accepted": 1, "angle_from_the_leaving_atom": 105}], "highest_filled_eV": -11.114, "lowest_empty_eV": 0.473}, "etchant_with_its_waters": {"molecules": "OH⁻ + 3 H₂O", "highest_filled_eV": -9.85}}, "mechanism": "hydrolysis, in which the metal's uptake of water isn't counted as a step of its own", "lowest_path_found": [{"point": "the reactants' complex", "molecules": "Ti₂H₁₀NO₈⁻ + 2 H₂O", "free_energy_at_25_C_kJ_per_mol": {"ωB97M-V": -66.3, "PBE0-D3(BJ)": -54.9, "r²SCAN-D4": -66.5, "LC-ωPBE-D3(BJ)": -59.0, "ωB97M-V in C-PCM": -82.8}, "energy_without_thermal_terms_by_ωB97M-V_kJ_per_mol": -160.5, "centre": "Ti6", "centre's_charge": 1.4, "centre's_neighbours": [{"atoms": "Ti6–N5", "group": "NH₂(Ti), which leaves", "length_ang": 2.135, "bond_order": 0.47, "charge": -0.97, "hydrogen_bonds_accepted": 0}, {"atoms": "Ti6–O8", "group": "OH", "length_ang": 1.924, "bond_order": 0.71, "charge": -0.87, "hydrogen_bonds_accepted": 1, "angle_from_the_leaving_atom": 139}, {"atoms": "Ti6–O9", "group": "OH", "length_ang": 1.964, "bond_order": 0.59, "charge": -0.87, "hydrogen_bonds_accepted": 1, "angle_from_the_leaving_atom": 83}, {"atoms": "Ti6–O10", "group": "O", "length_ang": 1.663, "bond_order": 1.82, "charge": -0.77, "hydrogen_bonds_accepted": 0, "angle_from_the_leaving_atom": 109}, {"atoms": "Ti6–O11", "group": "OH₂", "length_ang": 2.159, "bond_order": 0.32, "charge": -0.74, "hydrogen_bonds_accepted": 0, "angle_from_the_leaving_atom": 82}]}, {"point": "saddle 1", "what": "Between the two ends of its descents, Ti6–N5 breaks and H20 moves from O9 to N5.", "unstable_mode_per_cm": "81i", "that_mode_mostly_changes": ["N5–Ti6"], "free_energy_at_25_C_kJ_per_mol": {"ωB97M-V": -48.7, "PBE0-D3(BJ)": -48.4, "r²SCAN-D4": -58.4, "LC-ωPBE-D3(BJ)": -37.9, "ωB97M-V in C-PCM": -72.4}, "energy_without_thermal_terms_by_ωB97M-V_kJ_per_mol": -119.6, "centre": "Ti6", "centre's_charge": 1.5, "centre's_neighbours": [{"atoms": "Ti6–N5", "group": "NH₂(Ti), which leaves", "length_ang": 3.224, "bond_order": 0.06, "charge": -0.97, "hydrogen_bonds_accepted": 0}, {"atoms": "Ti6–O7", "group": "OH", "length_ang": 1.809, "bond_order": 1.01, "charge": -0.81, "hydrogen_bonds_accepted": 0, "angle_from_the_leaving_atom": 75}, {"atoms": "Ti6–O8", "group": "OH", "length_ang": 1.809, "bond_order": 0.97, "charge": -0.79, "hydrogen_bonds_accepted": 1, "angle_from_the_leaving_atom": 79}, {"atoms": "Ti6–O9", "group": "OH", "length_ang": 1.844, "bond_order": 0.89, "charge": -0.83, "hydrogen_bonds_accepted": 0, "angle_from_the_leaving_atom": 71}, {"atoms": "Ti6–O13", "group": "OH", "length_ang": 1.838, "bond_order": 0.94, "charge": -0.81, "hydrogen_bonds_accepted": 0, "angle_from_the_leaving_atom": 174}]}, {"point": "the products' complex", "molecules": "TiH₇NO₄ + TiH₅O₅⁻ + H₂O", "free_energy_at_25_C_kJ_per_mol": {"ωB97M-V": -116.6, "PBE0-D3(BJ)": -105.1, "r²SCAN-D4": -123.6, "LC-ωPBE-D3(BJ)": -106.2, "ωB97M-V in C-PCM": -131.6}, "energy_without_thermal_terms_by_ωB97M-V_kJ_per_mol": -201.9, "centre": "Ti6", "centre's_charge": 1.41, "centre's_neighbours": [{"atoms": "Ti6–N5", "group": "NH₃(Ti), which leaves", "length_ang": 5.458, "bond_order": 0, "charge": -0.8, "hydrogen_bonds_accepted": 0}, {"atoms": "Ti6–O7", "group": "OH", "length_ang": 1.957, "bond_order": 0.6, "charge": -0.9, "hydrogen_bonds_accepted": 1}, {"atoms": "Ti6–O8", "group": "OH", "length_ang": 1.922, "bond_order": 0.71, "charge": -0.86, "hydrogen_bonds_accepted": 1}, {"atoms": "Ti6–O9", "group": "O", "length_ang": 1.672, "bond_order": 1.78, "charge": -0.8, "hydrogen_bonds_accepted": 0}, {"atoms": "Ti6–O11", "group": "OH₂", "length_ang": 2.215, "bond_order": 0.27, "charge": -0.74, "hydrogen_bonds_accepted": 0}, {"atoms": "Ti6–O13", "group": "OH", "length_ang": 1.968, "bond_order": 0.58, "charge": -0.89, "hydrogen_bonds_accepted": 1}]}], "barrier": {"at_25_C_kJ_per_mol": {"ωB97M-V": 17.6, "PBE0-D3(BJ)": 6.4, "r²SCAN-D4": 8.2, "LC-ωPBE-D3(BJ)": 21.1, "ωB97M-V in C-PCM": 10.4}, "range_over_the_methods_kJ_per_mol": 14.7, "that_range_as_percent_of_ωB97M-V's_barrier": 84, "by_ωB97M-V_it_runs": "from the reactants' complex to saddle 1", "its_parts_by_ωB97M-V_kJ_per_mol": {"energy_in_a_vacuum": 16.3, "the_continuum": 24.7, "zero_point_energy": -17.4, "thermal_enthalpy": 4.1, "minus_T_times_entropy": -10.0}, "the_same_rise_by_the_structures'_B3LYP-D4_kJ_per_mol": 10.9}, "rates": [{"celsius": 25, "barrier_by_ωB97M-V_kJ_per_mol": 17.6, "log10_of_the_rate_per_second_with_1_mol_per_L_of_etchant": {"ωB97M-V": 9.7, "PBE0-D3(BJ)": 11.7, "r²SCAN-D4": 11.4, "LC-ωPBE-D3(BJ)": 9.1, "ωB97M-V in C-PCM": 11.0}}, {"celsius": 80, "barrier_by_ωB97M-V_kJ_per_mol": 16.2, "log10_of_the_rate_per_second_with_1_mol_per_L_of_etchant": {"ωB97M-V": 10.5, "PBE0-D3(BJ)": 12.1, "r²SCAN-D4": 11.9, "LC-ωPBE-D3(BJ)": 9.9, "ωB97M-V in C-PCM": 11.5}}], "net_reaction": {"about": "That bond's reaction with the neutral reagent, between separate molecules in the continuum with no explicit water, each at 1 mol/L but for water, which is pure. The form of [OH][Ti]([OH])([OH])[NH][Ti]([OH])([OH])[OH] that is used has NH₂(Ti)(Ti) and O(Ti) in place of the named form's NH(Ti)(Ti) and OH(Ti), since none was found that is clearly lower by ωB97M-V. The form of [NH2][Ti]([OH])([OH])[OH] that is used has NH₃(Ti) and O(Ti) in place of the named form's NH₂(Ti) and OH(Ti), since none was found that is clearly lower by ωB97M-V. Against eight measured equilibria, ωB97M-V's net reactions are 28 kJ/mol (109%) too favourable for the four in which HF replaces a borate's OH, and 6 (47%) off on average for the rest.", "smiles": "O + [OH][Ti]([OH])([OH])[NH][Ti]([OH])([OH])[OH] >> [NH2][Ti]([OH])([OH])[OH] + [OH][Ti]([OH])([OH])[OH]", "free_energy_at_25_C_kJ_per_mol": {"ωB97M-V": -76.1, "PBE0-D3(BJ)": -71.9, "r²SCAN-D4": -77.0, "LC-ωPBE-D3(BJ)": -73.9, "CCSD(T)": -69.2, "ωB97M-V in C-PCM": -82.9}, "energy_without_thermal_terms_by_ωB97M-V_kJ_per_mol": -48.1}, "starts_in_the_search": 11352, "series": ["M(OH)₃–NHM(OH)₃, in which what changes is the element M", "Ti(OH)₂–NHTi(OH)₃, with OH or OOH on the centre, in which what changes is the number of OOH groups on the centre", "Ti(OH)₃–NHTi(OH)₃ with each etchant"], "structures_ang": {"the separate cluster": ["O -1.784 1.946 2.010", "Ti -0.697 1.406 0.672", "O -1.638 1.159 -0.832", "O 0.791 2.394 0.496", "N 0.000 -0.473 1.007", "Ti 0.756 -1.476 -0.692", "O 0.204 -3.247 -0.620", "O 2.405 -1.331 -0.642", "O 0.018 -0.562 -2.168", "H -1.512 2.512 2.752", "H -1.165 0.615 -1.519", "H 1.281 2.616 -0.314", "H 0.718 -0.446 1.741", "H 0.811 -3.989 -0.480", "H -0.771 -1.042 1.382", "H 0.583 -0.082 -2.792"], "the reactants' complex": ["O 1.418 -1.089 0.904", "Ti 1.603 0.559 0.666", "O 0.756 1.425 2.193", "O 2.330 0.553 -1.379", "N -0.070 1.292 -0.457", "Ti -1.219 -0.138 -1.551", "O -1.859 1.192 2.449", "O -1.360 -2.047 -1.740", "O 0.291 -0.016 -2.801", "O -2.501 0.626 -2.286", "O -2.087 -0.487 0.395", "O 3.369 1.073 1.127", "O -0.675 -2.812 0.827", "H -0.869 -2.783 -0.139", "H 1.183 1.248 3.045", "H -2.248 2.070 2.323", "H 0.256 1.994 -1.128", "H -0.864 1.329 2.404", "H -2.212 -2.409 -2.026", "H 0.309 -0.649 -3.532", "H -0.685 1.801 0.183", "H -2.053 0.185 1.133", "H -1.711 -1.321 0.767", "H 3.119 0.012 -1.530", "H 4.032 0.386 1.285", "H 0.137 -2.248 0.908", "H 1.613 0.257 -2.042"], "saddle 1": ["O -1.735 0.067 1.360", "Ti -0.005 0.573 1.944", "O -0.081 0.829 3.802", "O 0.554 1.947 1.109", "N 1.215 -0.860 1.487", "Ti -0.149 -2.305 -1.053", "O -1.400 -2.349 0.253", "O 0.095 -0.635 -1.705", "O 1.425 -3.176 -0.645", "O 1.850 1.301 -1.170", "O -0.974 3.402 -0.567", "O -2.189 0.999 -1.261", "O -0.877 -3.304 -2.413", "H -2.036 0.455 0.506", "H 0.226 1.641 4.230", "H 1.250 -1.719 2.040", "H 2.112 -0.719 1.024", "H -1.581 -1.501 0.755", "H 0.806 0.043 -1.521", "H 1.855 -3.023 0.210", "H 1.448 1.577 -0.302", "H -0.378 2.920 0.068", "H -0.382 3.754 -1.249", "H -1.428 0.431 -1.509", "H -1.792 1.890 -1.119", "H 2.732 0.967 -0.946", "H -0.563 -3.206 -3.327"], "the products' complex": ["O 0.632 -0.814 -1.194", "Ti -0.917 0.096 -1.606", "O -1.387 1.414 -0.469", "O -1.730 0.056 -3.294", "N 0.527 1.527 -2.610", "Ti 0.125 -0.578 2.409", "O 0.595 -2.030 1.184", "O 1.879 0.208 2.383", "O -0.037 -1.080 3.996", "O -2.094 -1.223 -0.856", "O -1.880 -1.256 1.756", "O 2.807 0.627 -0.152", "O -0.739 1.155 2.053", "H 0.613 -1.354 -0.348", "H -1.133 1.351 0.513", "H 1.074 1.085 -3.354", "H 1.200 1.885 -1.928", "H 1.474 -2.410 1.329", "H 2.446 0.119 3.161", "H 0.063 2.339 -3.026", "H -2.061 -2.122 -1.217", "H -2.590 -0.684 2.086", "H -1.991 -1.270 0.753", "H 2.091 0.147 -0.624", "H 2.555 0.514 0.797", "H -1.296 0.381 -4.096", "H -0.225 1.919 2.351"]}, "run_times": ["search by a learned potential (OrbMol-v2) plus a model of solvation (27 atoms): 587 s on 32 vCPUs (Intel Xeon).", "convergence of saddles, with the descents to their ends, by B3LYP-D4 in C-PCM water, in PySCF, 2 runs (27 atoms): 663 to 1,484 s each on 16 vCPUs (AMD EPYC, Intel Xeon).", "relaxation of the lowest candidates by B3LYP-D4 in C-PCM water, in PySCF, 4 runs (27 atoms): 295 to 657 s each on 16 vCPUs (AMD EPYC).", "search by a learned potential (OrbMol-v2) plus a model of solvation, 9 runs (10 to 27 atoms): 38 to 1,322 s each on 16 vCPUs (AMD EPYC, Intel Xeon).", "vibrations by B3LYP-D4 in C-PCM water, in PySCF, 4 runs (27 atoms): 709 to 878 s each on 32 vCPUs (AMD EPYC).", "def2-TZVPD single points in PySCF, in four functionals in SMD water, and in ωB97M-V also in C-PCM and a vacuum, 6 runs (27 atoms): 873 to 1,075 s each on 8 vCPUs (AMD EPYC, Intel Xeon).", "relaxation of the lowest candidates by B3LYP-D4 in C-PCM water, in PySCF, 2 runs (16 atoms): 279 to 288 s each on 8 vCPUs (AMD EPYC).", "vibrations by B3LYP-D4 in C-PCM water, in PySCF, 2 runs (16 atoms): 328 to 346 s each on 16 vCPUs (AMD EPYC).", "def2-TZVPD single points in PySCF, in four functionals in SMD water, and in ωB97M-V also in C-PCM and a vacuum, 6 runs (3 to 16 atoms): 18 to 604 s each on 4 vCPUs (AMD EPYC).", "relaxation of the lowest candidates by B3LYP-D4 in C-PCM water, in PySCF, 4 runs (3 to 11 atoms): 17 to 163 s each on 4 vCPUs (AMD EPYC).", "vibrations by B3LYP-D4 in C-PCM water, in PySCF, 4 runs (3 to 11 atoms): 7 to 167 s each on 4 vCPUs (AMD EPYC, Intel Xeon).", "search by a learned potential (OrbMol-v2) plus a model of solvation, 3 runs (3 to 10 atoms): 10 to 238 s each on 4 vCPUs (AMD EPYC, Intel Xeon)."]}